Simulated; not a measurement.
{"formula": "Cu2ZnSiSe4", "space_group": "Pmn2_1", "property": "point defect", "of": {"defect": "F on Se's site", "site": ["Se", "2a", 0, 0.3493, 0.8726]}, "method": {"name": "r²SCAN supercell at one k-point, searched from several starting structures in PBEsol, corrected for its size, and set against HSE06's band edges, with the energies of the states that are stable or nearly so from a larger supercell of 160 atoms", "program": "VASP 6.6.1, with our DFT code for the band edges and the permittivity, and pydefect 0.10.1 for the correction", "known_error": "Twenty donors' levels were 0.15 eV from measured ones on average, but the seven deeper than 0.1 eV were 0.4 off and the worst 1.4; formation energies were 0.5 eV off for Schottky and Frenkel pairs, nearly all in halides, and a like calculation of neutral oxygen vacancies was 0.8 eV off; those tests had no larger supercell."}, "notes": ["F₂ is taken as no richer than at 1000 K and 1 bar, and all else is at 0 K.", "Only the nearest neighbours are listed, so longer bonds may be left out. An element's sites are numbered in the order in which the structure lists them.", "The remaining notes are on the crystal's structure and ground state.", "r²SCAN puts Cu's and Ag's filled d levels too high, so such a compound's gap is typically 0.6 to 1.1 eV too narrow, and can close."], "caution": "Some of these results are doubtful; see the notes after them.", "structure": {"cell": {"a": 7.738, "b": 6.772, "c": 6.452}, "sites": [["Cu", "4b", 0.2478, 0.1732, 0], ["Zn", "2a", 0, 0.3484, 0.4898], ["Si", "2a", 0, 0.6687, 0.9899], ["Se", "2a", 0, 0.3493, 0.8726], ["Se", "2a", 0, 0.6813, 0.3471], ["Se", "4b", 0.2399, 0.8369, 0.8703]], "relaxed_in": "r²SCAN", "starting_structure": "a calculated one from the Materials Project"}, "values": {"host_band_gap_eV": 1.68, "stable_charges": [1, -1], "transition_levels": [{"charges": "+1/-1", "above_valence_band_eV": 1.17, "below_conduction_band_eV": 0.5}], "formation_energy_with_fermi_level_at_valence_band_top_eV": {"+1": 1.06, "-1": 3.41}, "formation_energy_with_fermi_level_in_mid_gap_eV": 1.9, "growth_for_these_energies": {"favours_the_defect": "most", "chemical_potentials_from_elements_at_0_K_eV": {"F": -4.14, "Se": -0.62}, "in_equilibrium_with": ["solid Cu₄Si from our own calculations", "solid ZnSe from the Materials Project", "solid Cu₃SiSe₄ from OQMD", "solid SiF₄ from the Materials Project"]}}, "ground_state": {"method": "r²SCAN", "program": "our DFT code", "energy_above_hull_meV_per_atom": 4, "magnetic_order": "none"}, "notes_on_the_results": {"notes": ["Charges from +1 to −1 were calculated, in a supercell of 64 atoms whose images lie 12.1 Å apart. There, at one mean-value k-point, away from Γ, VASP relaxed 35 defect structures with PBEsol, and then, with r²SCAN, the best at each charge that the defect held. A relaxation stops, often at its first step in the second functional, once it is predicted to gain under 4 meV more in the first or 8 meV in the second, and that gain is counted. One that runs out of steps may have up to 50 meV left. The size correction (after Kumagai and Oba) uses a static permittivity of 9.5 to 10.4 by axis. Each of three sites of Se had its own search through the charges. The numbers here are for the site Se1, on which the defect costs least in r²SCAN, to within 0.05 eV, at a charge of −1.", "Aligned by the mean electrostatic potential, HSE06's valence-band top lies 0.59 eV below r²SCAN's, and its conduction-band bottom 0.16 eV above r²SCAN's, whose gap is 0.92 eV with the supercell's settings. Unless it is said below, a deep level stays put while those edges move, so its depth changes by that edge's shift.", "With r²SCAN, VASP also relaxed the states that are stable or nearly so in a larger supercell, of 160 atoms whose images lie 15.5 Å apart, and corrected them likewise. That changed their energies by +0.02 eV at +1 and 0.00 eV at −1. The results include those changes, while the structures and any other state's energy are the first cell's. Counting from the valence-band top, the first cell alone gave (+1/−1) at 1.18 eV.", "The level (+1/−1) takes more than one electron at once (negative U), and there the charge 0 lies 0.48 eV higher by a hydrogen-like estimate.", "At a charge of +1, it has 1 Si at 1.62 Å, where Se had 1 Si at 2.29 Å, 2 Cu at 2.40 Å and 1 Zn at 2.47 Å (of which 2 Cu are now 3.45 Å away and 1 Zn is now 3.20 Å away), and lies 0.8 Å off the site. At a charge of −1, it has 1 Zn at 1.95 Å and 2 Cu at 2.18 to 2.23 Å, where Se had 1 Si at 2.29 Å, 2 Cu at 2.40 Å and 1 Zn at 2.47 Å (of which 1 Si is now 3.13 Å away), and lies 1.1 Å off the site, and one Cu atom has moved 1.2 Å towards the defect's site.", "These energies put the crystal 4 meV per atom above its competing phases of other formulas, which is within the functional's error, so it is taken as level with them, which narrows the chemical potentials' range or fixes them.", "The levels on the other sites are only for information, and are from r²SCAN's energies in the first supercell, counted from HSE06's valence-band top. On Se3 it costs 0.05 eV less in mid-gap, and has (+1/−1) at 1.29 eV. On Se2 it costs 0.13 eV more in mid-gap, and has (+1/−1) unsettled at 1.21 eV. So a lower state on another site may have been missed.", "Another form of this crystal is 4 meV per atom lower, so this one may be unstable to a distortion that this supercell can't hold."]}, "run_times": {"this_property": ["Our DFT code, r²SCAN single point (16 atoms, 36 k-points): 20 s on 4 vCPUs (AMD EPYC).", "Our DFT code, HSE06 single point with band energies (16 atoms, 54 k-points, bands at 3 k-points): 4.3 min on 16 vCPUs (AMD EPYC).", "Our DFT code, r²SCAN single point with band energies (16 atoms, 54 k-points, bands at 4 k-points): 31 s on 4 vCPUs (Intel Xeon).", "Our DFT code, r²SCAN DFPT Γ-point phonons, permittivity and Born charges with their ground state (16 atoms, 72 k-points, further k-points of its own for the field's response): 24 min on 4 vCPUs (Intel Xeon Platinum 8259CL).", "pydefect, finite-size charge corrections, 34 runs: 2 to 3 s each on 4 vCPUs (AMD EPYC), summing to 71 s.", "Its runs, timed or not, include those on the perfect crystal, and any on an element, but not those behind its hull of competing phases."]}}